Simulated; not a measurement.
{"formula": "Rh9PdPt2", "space_group": "P4/mmm", "property": "orbital make-up of the electronic states", "method": {"name": "r²SCAN, with Löwdin's projections of the states", "program": "our DFT code", "known_error": "In our tests on 61 crystals, our DFT code and VASP agreed within 0.05 eV on a centre and 1 point on a share nine times in ten, but another choice of orbitals often changes a share by 10 to 60% of itself, and typically moves a centre by 0.1 eV, or by 0.3 for an early metal's d and 0.7 for a metal's p."}, "notes": ["Our DFT code projects the states on free atoms' orbitals, made orthogonal by Löwdin's method, and our own script averages over energy, so counts and shares are approximate.", "A shell's centre is the mean energy of the middle 80% of its filled states, over all its element's atoms, and its marks are the means around their 10% and 90% points. Its count includes its share of the bonds, so a formally empty shell has one too.", "Energies are from the Fermi level, and states are counted down to −12 eV. A shell may have gaps between its marks, so its centre is a mean and needn't be a level. Weight in a distant band can pull a mark far out, and the centre too.", "Densities of states are of both spins, and are converged to about 5%, except beside narrow peaks and in dips. Those at the Fermi level are averaged over about 0.1 eV, so beside a steep edge they take in its tail.", "The rest of the states lies in shells that aren't named, such as most elements' outer s, or in no orbital, as between the atoms. Most metals' empty p shells aren't projected on, so their neighbours' counts and shares take in part of that weight.", "These states are calculated without spin–orbit coupling, which would split Pt 5d.", "The remaining notes are on the crystal's structure and ground state.", "The magnetic orders were compared without spin–orbit coupling, which is strong on Rh, and can change which is lowest."], "caution": "The crystal's structure or ground state is in some doubt; see the notes after the results.", "structure": {"cell": {"a": 3.832, "c": 11.496}, "sites": [["Rh", "1a", 0, 0, 0], ["Rh", "2e", 0, 0.5, 0.5], ["Rh", "2g", 0, 0, 0.333], ["Rh", "4i", 0, 0.5, 0.167], ["Pd", "1c", 0.5, 0.5, 0], ["Pt", "2h", 0.5, 0.5, 0.3333]], "relaxed_in": "r²SCAN", "starting_structure": "a calculated one from the Alexandria database"}, "values": {"filled_shells": {"Rh 4d": {"electrons_per_atom": 8.2, "centre_eV": -2.94, "lower_mark_eV": -5.6, "upper_mark_eV": -0.6}, "Pd 4d": {"electrons_per_atom": 9.1, "centre_eV": -3.58, "lower_mark_eV": -5.5, "upper_mark_eV": -1.1}, "Pt 5d": {"electrons_per_atom": 8.8, "centre_eV": -4.15, "lower_mark_eV": -6.0, "upper_mark_eV": -1.2}}, "states_at_the_fermi_level_per_eV_per_atom": 1.46, "mean_states_per_eV_per_atom_in_ranges_from_the_fermi_level": {"−1.5 to 0 eV": 1.29, "−0.3 to 0 eV": 1.36, "0 to 0.3 eV": 1.66, "0 to 1.5 eV": 0.93}, "shares_at_the_fermi_level_percent": {"Rh 4d": 78, "Pt 5d": 12, "Pd 4d": 6, "the rest": 4}, "states_at_the_fermi_level_per_eV_per_atom_of_its_element": {"Rh 4d": 1.53, "Pd 4d": 1.02, "Pt 5d": 1.04}}, "ground_state": {"method": "r²SCAN", "program": "our DFT code", "energy_above_hull_meV_per_atom": 38, "magnetic_order": "ferromagnetic", "kind_of_order_is_decided_in_this_method": false}, "notes_on_the_results": {"notes": ["Within 1.5 eV of the Fermi level the density of states, per eV and atom and averaged over about 0.1 eV, is highest (1.79) at +0.30 eV. Within 1.5 eV of the Fermi level it is lowest (0.19) at +1.35 eV.", "The remaining notes are on the crystal's structure and ground state.", "The magnetic order is undecided, since the lowest states are too close to rank with confidence. DFT often gives a metal weak moments that the real one lacks, so this one's may not be real."]}, "run_times": {"this_property": ["Our DFT code, r²SCAN single point with density of states, 2 runs (12 atoms, 1,734-point k-mesh for the density of states, spin-polarised): 74 s (243 k-points) and 2.5 min (980 k-points) on 16 vCPUs (Intel Xeon)."]}}